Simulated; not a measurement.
{"formula": "ScHf2Pt9", "space_group": "P4/mmm", "property": "Bader charges", "method": {"name": "r²SCAN, with Bader's analysis of the density", "program": "our DFT code", "known_error": "In our tests on over 100 crystals, our DFT code's and VASP's mean charges of an element differed by 0.01 e in the median, and by about 0.3 e at most, in perchlorates, where our DFT code's match a calculation with all the electrons."}, "notes": ["A Bader charge is not an oxidation state: in a salt it's usually smaller, and in an alloy it also counts how the atoms share the space.", "Our own script averages the atoms' charges, and gives any maximum of the density on a bond between two like atoms of a non-metal or metalloid to those atoms.", "Electrons between the atoms, as in an electride, count as an atom's unless the density has a maximum there.", "The values leave out spin–orbit coupling."], "values": {"mean_charges_e": {"Sc": 1.73, "Hf": 2.0, "Pt": -0.64}, "mean_basin_volumes_Å3": {"Sc": 9.2, "Hf": 11.3, "Pt": 17.7}}, "structure": {"cell": {"a": 3.999, "c": 11.978}, "sites": [["Sc", "1a", 0, 0, 0], ["Hf", "2g", 0, 0, 0.3306], ["Pt", "1c", 0.5, 0.5, 0], ["Pt", "2e", 0, 0.5, 0.5], ["Pt", "2h", 0.5, 0.5, 0.3339], ["Pt", "4i", 0, 0.5, 0.1673]], "relaxed_in": "r²SCAN", "starting_structure": "a calculated one from the Alexandria database"}, "ground_state": {"method": "r²SCAN", "program": "our DFT code", "energy_above_hull_meV_per_atom": 0, "magnetic_order": "none"}, "run_times": {"this_property": ["Our DFT code, r²SCAN single point with Bader charges (12 atoms, 486 k-points): 28 s on 4 vCPUs (AMD EPYC)."]}}